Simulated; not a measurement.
{"formula": "MgCoIrGa", "space_group": "F-43m", "property": "Bader charges", "method": {"name": "r²SCAN, with Bader's analysis of the density", "program": "our DFT code", "known_error": "In our tests on over 100 crystals, our DFT code's and VASP's mean charges of an element differed by 0.01 e in the median, and by about 0.3 e at most, in perchlorates, where our DFT code's match a calculation with all the electrons."}, "notes": ["A Bader charge is not an oxidation state: in a salt it's usually smaller, and in an alloy it also counts how the atoms share the space.", "Our own script averages the atoms' charges, and gives any maximum of the density on a bond between two like atoms of a non-metal or metalloid to those atoms.", "Electrons between the atoms, as in an electride, count as an atom's unless the density has a maximum there.", "The values leave out spin–orbit coupling.", "The remaining notes are on the crystal's structure and ground state.", "r²SCAN puts the magnetic metals Cr, Fe and Co too low in energy beside many of their compounds, so one that has been made can seem unstable, most of all where that element is among its competing phases.", "r²SCAN can give a metal moments that are too large, or that the real one lacks, and can choose the wrong order."], "structure": {"cell": {"a": 6.014}, "sites": [["Mg", "4a", 0, 0, 0], ["Co", "4c", 0.25, 0.25, 0.25], ["Ir", "4d", 0.75, 0.75, 0.75], ["Ga", "4b", 0.5, 0.5, 0.5]], "relaxed_in": "r²SCAN", "starting_structure": "a calculated one from the Open Quantum Materials Database"}, "values": {"mean_charges_e": {"Mg": 1.61, "Co": -0.2, "Ir": -1.81, "Ga": 0.41}, "mean_basin_volumes_Å3": {"Mg": 4.8, "Co": 13.8, "Ir": 23.5, "Ga": 12.2}}, "ground_state": {"method": "r²SCAN", "program": "our DFT code", "energy_above_hull_meV_per_atom": 86, "magnetic_order": "antiferromagnetic"}, "run_times": {"this_property": ["Our DFT code, r²SCAN single point with Bader charges (8 atoms, 864 k-points, spin-polarised): 52 s on 4 vCPUs (AMD EPYC)."]}}